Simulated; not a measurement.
{"formula": "YSc4", "space_group": "I4/mmm", "property": "plasma frequency and Fermi velocity", "method": {"name": "r²SCAN", "program": "The DFT code and BoltzTraP2 26.3.1", "known_error": "In our tests on 28 metals, its plasma frequencies missed the measured ones by 13% in the median and were mostly too high, most of all in the magnets Fe and FeSn, at 1.7 and 2.6 times the measured."}, "notes": ["BoltzTraP2 interpolated the bands from 157 irreducible k-points. The sums over the Fermi surface are at 300 K, without spin–orbit coupling. The plasma frequency is Drude's, unscreened. All electrons are taken to have one mean free path λ, which isn't calculated. Correlations that make electrons heavier are left out.", "These are the figures of the magnetic order that is given, and can change much with that order.", "The remaining notes are on the crystal's structure and ground state.", "r²SCAN can give a metal moments that are too large, or that the real one lacks, and can choose the wrong order."], "caution": "The crystal's structure or ground state is in some doubt; see the notes after the results.", "structure": {"cell": {"a": 3.439, "c": 22.798}, "sites": [["Y", "2a", 0, 0, 0], ["Sc", "4e", 0, 0, 0.2033], ["Sc", "4e", 0, 0, 0.3926]], "relaxed_in": "r²SCAN", "starting_structure": "a calculated one from the Alexandria database"}, "values": {"plasma_frequency_eV": 2.46, "rms_fermi_velocity_1e5_m_per_s": 2.33, "resistivity_times_mean_free_path_1e-16_ohm_m2": 21.0, "lowest_plasma_frequency_eV": 1.47, "highest_plasma_frequency_eV": 2.82, "resistivity_times_mean_free_path_along_best_axis_1e-16_ohm_m2": 15.7, "resistivity_times_mean_free_path_along_worst_axis_1e-16_ohm_m2": 64.2, "spin_polarisation_of_current_percent": -2}, "ground_state": {"method": "r²SCAN", "program": "dft", "energy_above_hull_meV_per_atom": 79, "magnetic_order": "ferrimagnetic"}, "notes_on_the_results": {"notes": ["The plasma frequency is 2.82 eV in the ab plane and 1.47 along c, with a root mean square of 2.46.", "The resistivity times λ is 15.7 × 10⁻¹⁶ Ω m² in the ab plane and 64.2 along c, with a harmonic mean of 21.0.", "The mean plasma frequency is 1.72 eV for the majority spin and 1.76 eV for the minority spin, which add in squares. In these sums the two spins have 0.65 and 0.50 states per eV and atom, with root-mean-square velocities of 2.17 and 2.53 × 10⁵ m/s. With one relaxation time, the current's spin polarisation is 2%, in favour of the minority spin.", "The remaining notes are on the crystal's structure and ground state.", "In its magnetic order, a distortion shifts atoms by up to 0.03 Å, which is averaged out in the structure that is given."]}, "run_times": {"this_property": ["r²SCAN single point with band energies (5 atoms, 675 k-points, bands at 65 k-points, spin-polarised): 57 s on 4 vCPUs (Intel Xeon).", "r²SCAN single point with band energies, 2 runs (5 atoms, 675 k-points, spin-polarised): 29 s (bands at 157 k-points) and 32 s (bands at 320 k-points) on 16 vCPUs (Intel Xeon).", "BoltzTraP2, band interpolation and Boltzmann transport, 2 runs (5 atoms, 11 bands): 4 s (65 irreducible k-points) and 4 s (157 irreducible k-points) on 4 vCPUs (AMD EPYC).", "Together these used 21 vCPU-minutes."]}}